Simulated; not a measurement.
{"material": "PdSe₂ on TiNBr", "family": "stacked monolayers of unlike semiconductors", "design": {"first": "TiNBr", "second": "PdSe2"}, "what": "The band offsets of one monolayer on another. The barrier for an electron is the second sheet's conduction edge less the first's, and for a hole the first's valence edge less the second's. Where a sheet's two faces are of different elements, the one named last faces the other sheet. A polar sheet's free structure may be given either way up. No sheet's stability was tested. Structures are Cartesian, in Å.", "method": "Each free sheet is relaxed in r²SCAN+rVV10 within its structure type, after a rough relaxation in PBEsol. Its band edges against the vacuum are HSE06's, with r²SCAN's shift by spin–orbit coupling. A slightly strained common cell, relaxed in r²SCAN+rVV10, adds the dipole that joining makes. It stands for a twisted or incommensurate stack, on which the spacing and binding depend. The sheets' mixing of states and screening of each other are left out, as are excitons, and an alloy is one ordered cell. All is in VASP, without spin polarisation.", "check_against_measurements": {"summary": "No barrier for electrons was scored against a measurement in this family. Five between dichalcogenides of Mo, W or Pt were missed by 0.07 eV on average (Baranowski 2017, Li 2021, Catanzaro 2023, Zhao 2024, Zhang 2025). The one that was found for another sheet, from MoS₂ into BN, is converted from two measurements for holes that disagree (Xing 2020, Huberich 2026), and the calculation is 1.3 eV under their mean. The barrier for holes failed its check, mostly through doubtful measurements that it missed by up to 2.8 eV, as from WSe₂ into SnS₂ (Zribi 2019). It was 0.4 to 0.5 eV too small into BN from three dichalcogenides (Ulstrup 2019, Sushko 2020, Magorrian 2022), and 0.4 too large from MoSe₂ into PbI₂ (Xiao 2020). From WS₂ into GaS it is 0.97 eV, against 0.58 for stoichiometric GaS and 0.92 for a sulphur-poor film (Lu 2021). The least change below is a guess from those misses. No binding energy was checked.", "properties": {"barrier for electrons": {"bar": "unchecked", "least_change_taken_as_resolved": "0.6 eV"}}, "failed": {"barrier for holes": "an error in a change of 1.12 eV, against a bar of 0.35 and 1.07 for predicting no change, mostly through three doubtful measurements among nine"}}, "caution": "Some of these results are doubtful; see the notes after them.", "first": {"name": "TiNBr", "formula": "TiNBr", "structure_type": "rectangular, like FeOCl", "edges_against_the_facing_vacuum_eV": {"r2SCAN": {"valence": -6.545, "conduction": -5.611}, "HSE06": {"valence": -6.939, "conduction": -5.342}, "HSE06_with_spin_orbit_shift": {"valence": -6.931, "conduction": -5.334}}, "edges_in_this_cell's_zone": ["Γ", "Γ"], "gap_eV": 1.597, "least_direct_gap_eV": 1.597, "vacuum_rise_from_far_to_facing_side_eV": -0.0, "before_relaxing": {"symbols": ["Ti", "Ti", "N", "Br", "N", "Br"], "cell": [[3.349, 0.0, 0.0], [0.0, 3.927, 0.0], [0.0, 0.0, 19.49912]], "positions": [[0.0, 0.0, 10.41612], [1.6745, 1.9635, 9.083], [0.0, 1.9635, 10.16616], [1.6745, 0.0, 12.49912], [1.6745, 0.0, 9.33296], [0.0, 1.9635, 7.0]]}, "relaxed": {"symbols": ["Ti", "Ti", "N", "Br", "N", "Br"], "cell": [[3.354744, 0.0, 0.0], [0.0, 3.920715, 0.0], [0.0, 0.0, 19.479949]], "positions": [[0.0, 0.0, 10.496397], [1.677372, 1.960358, 8.983553], [0.0, 1.960358, 10.085304], [1.677372, 0.0, 12.479949], [1.677372, 0.0, 9.394645], [0.0, 1.960358, 7.0]]}}, "second": {"name": "PdSe2", "formula": "PdSe2", "structure_type": "pentagons, like PdSe₂", "edges_against_the_facing_vacuum_eV": {"r2SCAN": {"valence": -5.602, "conduction": -3.962}, "HSE06": {"valence": -6.01, "conduction": -3.734}, "HSE06_with_spin_orbit_shift": {"valence": -6.001, "conduction": -3.749}}, "edges_in_this_cell's_zone": ["0.42 Å⁻¹ from Γ", "0.58 Å⁻¹ from Γ"], "gap_eV": 2.252, "least_direct_gap_eV": 2.351, "vacuum_rise_from_far_to_facing_side_eV": 0.0, "before_relaxing": {"symbols": ["Pd", "Pd", "Se", "Se", "Se", "Se"], "cell": [[5.7498, 0.0, 0.0], [0.0, 5.8793, 0.0], [0.0, 0.0, 15.3986]], "positions": [[0.0, 0.0, 7.6993], [2.8749, 2.93965, 7.6993], [2.242422, -0.67612, 7.0], [-2.242422, 0.67612, 8.3986], [0.632478, 2.26353, 7.0], [-0.632478, -2.26353, 8.3986]]}, "relaxed": {"symbols": ["Pd", "Pd", "Se", "Se", "Se", "Se"], "cell": [[5.646176, 0.0, 0.0], [0.0, 5.847984, 0.0], [0.0, 0.0, 15.520992]], "positions": [[0.0, 0.0, 7.760496], [2.823088, 2.923992, 7.760496], [2.21653, 5.15414, 7.0], [3.429645, 0.693845, 8.520992], [0.606557, 2.230148, 7.0], [5.039618, 3.617837, 8.520992]]}}, "alignment": "type II, with electrons in TiNBr and holes in PdSe₂, 0.73 eV apart", "barriers_from_first_into_second_eV": {"electron": 1.518, "hole": -0.863}, "stack": {"principal_strains": [[0.0049, -0.0028], [0.0028, -0.0049]], "spacing_A": 3.331, "rigid_binding_meV_per_A2": 11.64, "rise_of_second_sheet_by_the_dipole_eV": -0.067, "before_relaxing": {"symbols": ["Ti", "Ti", "N", "Br", "N", "Br", "Ti", "Ti", "N", "Br", "N", "Br", "Ti", "Ti", "N", "Br", "N", "Br", "Ti", "Ti", "N", "Br", "N", "Br", "Ti", "Ti", "N", "Br", "N", "Br", "Ti", "Ti", "N", "Br", "N", "Br", "Ti", "Ti", "N", "Br", "N", "Br", "Ti", "Ti", "N", "Br", "N", "Br", "Ti", "Ti", "N", "Br", "N", "Br", "Ti", "Ti", "N", "Br", "N", "Br", "Ti", "Ti", "N", "Br", "N", "Br", "Ti", "Ti", "N", "Br", "N", "Br", "Ti", "Ti", "N", "Br", "N", "Br", "Ti", "Ti", "N", "Br", "N", "Br", "Ti", "Ti", "N", "Br", "N", "Br", "Pd", "Pd", "Se", "Se", "Se", "Se", "Pd", "Pd", "Se", "Se", "Se", "Se", "Pd", "Pd", "Se", "Se", "Se", "Se", "Pd", "Pd", "Se", "Se", "Se", "Se", "Pd", "Pd", "Se", "Se", "Se", "Se", "Pd", "Pd", "Se", "Se", "Se", "Se"], "cell": [[11.729103, 0.0, 0.0], [0.0, 16.856325, 0.0], [0.0, 0.0, 24.312941]], "positions": [[0.0, 13.48506, 10.496397], [1.954851, 11.799428, 8.983553], [1.954851, 13.48506, 10.085304], [0.0, 11.799428, 12.479949], [0.0, 11.799428, 9.394645], [1.954851, 13.48506, 7.0], [3.909701, 13.48506, 10.496397], [5.864552, 11.799428, 8.983553], [5.864552, 13.48506, 10.085304], [3.909701, 11.799428, 12.479949], [3.909701, 11.799428, 9.394645], [5.864552, 13.48506, 7.0], [7.819402, 13.48506, 10.496397], [9.774253, 11.799428, 8.983553], [9.774253, 13.48506, 10.085304], [7.819402, 11.799428, 12.479949], [7.819402, 11.799428, 9.394645], [9.774253, 13.48506, 7.0], [0.0, 10.113795, 10.496397], [1.954851, 8.428163, 8.983553], [1.954851, 10.113795, 10.085304], [0.0, 8.428163, 12.479949], [0.0, 8.428163, 9.394645], [1.954851, 10.113795, 7.0], [3.909701, 10.113795, 10.496397], [5.864552, 8.428163, 8.983553], [5.864552, 10.113795, 10.085304], [3.909701, 8.428163, 12.479949], [3.909701, 8.428163, 9.394645], [5.864552, 10.113795, 7.0], [7.819402, 10.113795, 10.496397], [9.774253, 8.428163, 8.983553], [9.774253, 10.113795, 10.085304], [7.819402, 8.428163, 12.479949], [7.819402, 8.428163, 9.394645], [9.774253, 10.113795, 7.0], [0.0, 6.74253, 10.496397], [1.954851, 5.056898, 8.983553], [1.954851, 6.74253, 10.085304], [0.0, 5.056898, 12.479949], [0.0, 5.056898, 9.394645], [1.954851, 6.74253, 7.0], [3.909701, 6.74253, 10.496397], [5.864552, 5.056898, 8.983553], [5.864552, 6.74253, 10.085304], [3.909701, 5.056898, 12.479949], [3.909701, 5.056898, 9.394645], [5.864552, 6.74253, 7.0], [7.819402, 6.74253, 10.496397], [9.774253, 5.056898, 8.983553], [9.774253, 6.74253, 10.085304], [7.819402, 5.056898, 12.479949], [7.819402, 5.056898, 9.394645], [9.774253, 6.74253, 7.0], [0.0, 3.371265, 10.496397], [1.954851, 1.685633, 8.983553], [1.954851, 3.371265, 10.085304], [0.0, 1.685633, 12.479949], [0.0, 1.685633, 9.394645], [1.954851, 3.371265, 7.0], [3.909701, 3.371265, 10.496397], [5.864552, 1.685633, 8.983553], [5.864552, 3.371265, 10.085304], [3.909701, 1.685633, 12.479949], [3.909701, 1.685633, 9.394645], [5.864552, 3.371265, 7.0], [7.819402, 3.371265, 10.496397], [9.774253, 1.685633, 8.983553], [9.774253, 3.371265, 10.085304], [7.819402, 1.685633, 12.479949], [7.819402, 1.685633, 9.394645], [9.774253, 3.371265, 7.0], [0.0, 0.0, 10.496397], [1.954851, 15.170693, 8.983553], [1.954851, 0.0, 10.085304], [0.0, 15.170693, 12.479949], [0.0, 15.170693, 9.394645], [1.954851, 0.0, 7.0], [3.909701, 0.0, 10.496397], [5.864552, 15.170693, 8.983553], [5.864552, 0.0, 10.085304], [3.909701, 15.170693, 12.479949], [3.909701, 15.170693, 9.394645], [5.864552, 0.0, 7.0], [7.819402, 0.0, 10.496397], [9.774253, 15.170693, 8.983553], [9.774253, 0.0, 10.085304], [7.819402, 15.170693, 12.479949], [7.819402, 15.170693, 9.394645], [9.774253, 0.0, 7.0], [0.31, 11.40755, 16.552445], [3.242276, 8.598163, 16.552445], [5.478742, 9.201777, 17.312941], [1.005811, 7.994549, 15.791949], [2.546466, 10.803937, 17.312941], [3.938086, 6.39239, 15.791949], [6.174552, 11.40755, 16.552445], [9.106827, 8.598163, 16.552445], [11.343293, 9.201777, 17.312941], [6.870362, 7.994549, 15.791949], [8.411018, 10.803937, 17.312941], [9.802638, 6.39239, 15.791949], [0.31, 5.788775, 16.552445], [3.242276, 2.979388, 16.552445], [5.478742, 3.583002, 17.312941], [1.005811, 2.375774, 15.791949], [2.546466, 5.185162, 17.312941], [3.938086, 0.773614, 15.791949], [6.174552, 5.788775, 16.552445], [9.106827, 2.979388, 16.552445], [11.343293, 3.583002, 17.312941], [6.870362, 2.375774, 15.791949], [8.411018, 5.185162, 17.312941], [9.802638, 0.773614, 15.791949], [0.31, 0.17, 16.552445], [3.242276, 14.216938, 16.552445], [5.478742, 14.820552, 17.312941], [1.005811, 13.613324, 15.791949], [2.546466, 16.422712, 17.312941], [3.938086, 12.011165, 15.791949], [6.174552, 0.17, 16.552445], [9.106827, 14.216938, 16.552445], [11.343293, 14.820552, 17.312941], [6.870362, 13.613324, 15.791949], [8.411018, 16.422712, 17.312941], [9.802638, 12.011165, 15.791949]]}, "relaxed": {"symbols": ["Ti", "Ti", "N", "Br", "N", "Br", "Ti", "Ti", "N", "Br", "N", "Br", "Ti", "Ti", "N", "Br", "N", "Br", "Ti", "Ti", "N", "Br", "N", "Br", "Ti", "Ti", "N", "Br", "N", "Br", "Ti", "Ti", "N", "Br", "N", "Br", "Ti", "Ti", "N", "Br", "N", "Br", "Ti", "Ti", "N", "Br", "N", "Br", "Ti", "Ti", "N", "Br", "N", "Br", "Ti", "Ti", "N", "Br", "N", "Br", "Ti", "Ti", "N", "Br", "N", "Br", "Ti", "Ti", "N", "Br", "N", "Br", "Ti", "Ti", "N", "Br", "N", "Br", "Ti", "Ti", "N", "Br", "N", "Br", "Ti", "Ti", "N", "Br", "N", "Br", "Pd", "Pd", "Se", "Se", "Se", "Se", "Pd", "Pd", "Se", "Se", "Se", "Se", "Pd", "Pd", "Se", "Se", "Se", "Se", "Pd", "Pd", "Se", "Se", "Se", "Se", "Pd", "Pd", "Se", "Se", "Se", "Se", "Pd", "Pd", "Se", "Se", "Se", "Se"], "cell": [[11.729103, 0.0, 0.0], [0.0, 16.856325, 0.0], [0.0, 0.0, 24.371935]], "positions": [[11.728514, 13.48779, 10.504129], [1.951674, 11.801145, 8.982772], [1.954082, 13.48602, 10.080622], [0.008944, 11.79704, 12.490397], [11.727812, 11.802897, 9.405576], [1.951425, 13.485975, 7.003552], [3.910509, 13.48635, 10.491492], [5.865232, 11.800761, 8.980764], [5.864082, 13.486204, 10.079227], [3.914246, 11.79964, 12.451494], [3.909456, 11.799923, 9.391854], [5.864738, 13.485903, 7.0], [7.817322, 13.486916, 10.503217], [9.775011, 11.802164, 8.985368], [9.773726, 13.486057, 10.085745], [7.805353, 11.797314, 12.489129], [7.819501, 11.802467, 9.405449], [9.776057, 13.485201, 7.004268], [11.727534, 10.113433, 10.494157], [1.953312, 8.426549, 8.984644], [1.953557, 10.113954, 10.078577], [11.702484, 8.433071, 12.469871], [11.728608, 8.426812, 9.400293], [1.951607, 10.113695, 7.003666], [3.910616, 10.114371, 10.48838], [5.864206, 8.426688, 8.982926], [5.864572, 10.114129, 10.077672], [3.912397, 8.431412, 12.495757], [3.90935, 8.424697, 9.40438], [5.86462, 10.113657, 7.000208], [7.818479, 10.114285, 10.493169], [9.774504, 8.427341, 8.981885], [9.773908, 10.114456, 10.077034], [7.843085, 8.430902, 12.469572], [7.818496, 8.427149, 9.400371], [9.776085, 10.114807, 7.003537], [11.727412, 6.742341, 10.50029], [1.952267, 5.058302, 8.984262], [1.953478, 6.742565, 10.084705], [0.005309, 5.055612, 12.499284], [11.728133, 5.056589, 9.406354], [1.951734, 6.742889, 7.004144], [3.910507, 6.740594, 10.501501], [5.864769, 5.058242, 8.981718], [5.864753, 6.742459, 10.08295], [3.913673, 5.043334, 12.473839], [3.90934, 5.061772, 9.39743], [5.864438, 6.743111, 7.00049], [7.818637, 6.741273, 10.498648], [9.775014, 5.05637, 8.985347], [9.773958, 6.74224, 10.079379], [7.809867, 5.055195, 12.495236], [7.81936, 5.056513, 9.40532], [9.776073, 6.742206, 7.003422], [11.728566, 3.372026, 10.500253], [1.953033, 1.684793, 8.984147], [1.953805, 3.371983, 10.07826], [11.714347, 1.67744, 12.474204], [11.728246, 1.687479, 9.402816], [1.951675, 3.371854, 7.003738], [3.910838, 3.373634, 10.48749], [5.864717, 1.684957, 8.982193], [5.86442, 3.372745, 10.076474], [3.915367, 1.698922, 12.471376], [3.909636, 1.681784, 9.399661], [5.86452, 3.371643, 7.000007], [7.817118, 3.373039, 10.499525], [9.774436, 1.687004, 8.983871], [9.773832, 3.372287, 10.083237], [7.826747, 1.678921, 12.475522], [7.818979, 1.68732, 9.403745], [9.776077, 3.371904, 7.004304], [11.726815, 16.854899, 10.496422], [1.952778, 15.171596, 8.984859], [1.953571, 16.856288, 10.082619], [11.719777, 15.178968, 12.48871], [11.728423, 15.168067, 9.40386], [1.951688, 5.3e-05, 7.004082], [3.910781, 16.855281, 10.4997], [5.864547, 15.171328, 8.982966], [5.864791, 16.856036, 10.081431], [3.911947, 15.168167, 12.496154], [3.909309, 15.173997, 9.403151], [5.864582, 0.000141, 7.000706], [7.819122, 16.854451, 10.495895], [9.774577, 15.169261, 8.984073], [9.773802, 16.855779, 10.076027], [7.824043, 15.177849, 12.488062], [7.818871, 15.168404, 9.403955], [9.776039, 0.000222, 7.003512], [0.313236, 11.404109, 16.565952], [3.249077, 8.604422, 16.586999], [5.480573, 9.198729, 17.359017], [1.021534, 7.998745, 15.833172], [2.533437, 10.804052, 17.371935], [3.939393, 6.394842, 15.827537], [6.180508, 11.403947, 16.576283], [9.110056, 8.597822, 16.5576], [11.336871, 9.197081, 17.339238], [6.86195, 8.002851, 15.823051], [8.416987, 10.808769, 17.329908], [9.807338, 6.388459, 15.787478], [0.312209, 5.784578, 16.562829], [3.248722, 2.980761, 16.567648], [5.479629, 3.577184, 17.346851], [1.015197, 2.388702, 15.815851], [2.542693, 5.185332, 17.342036], [3.934431, 0.755604, 15.824532], [6.177208, 5.785463, 16.568037], [9.109253, 2.978033, 16.546541], [11.336745, 3.57726, 17.336309], [6.861068, 2.39226, 15.80121], [8.415767, 5.189179, 17.319491], [9.8071, 0.762561, 15.78126], [0.312634, 0.168928, 16.555218], [3.244962, 14.221653, 16.574525], [5.482341, 14.817785, 17.335461], [1.015119, 13.614935, 15.807244], [2.537369, 16.425077, 17.352703], [3.93715, 11.999782, 15.860539], [6.178198, 0.168827, 16.557133], [9.108489, 14.216096, 16.548739], [11.339059, 14.815594, 17.324161], [6.864249, 13.614657, 15.798942], [8.415182, 16.428788, 17.318659], [9.808548, 12.000495, 15.796523]]}}, "notes_on_the_results": {"warnings": ["Whatever its alignment is said to be, the junction has next to no gap, by HSE06's or r²SCAN's edges or at the k-points of the strained stack. Electrons can then cross between the sheets, which the stack's coarse k-mesh counts badly, so the dipole, the barriers and the type of alignment are unreliable."]}, "run_times": ["r²SCAN+rVV10 relaxation of a free sheet in VASP, on 10×8 k-points (6 atoms): 735 s on 16 vCPUs (AMD EPYC).", "r²SCAN and HSE06 bands of a free sheet in VASP, on 14×12 k-points (6 atoms): 1,091 s on 16 vCPUs (Intel Xeon).", "r²SCAN bands of a free sheet with spin–orbit coupling in VASP, on 28×24 k-points (6 atoms): 1,035 s on 16 vCPUs (AMD EPYC).", "r²SCAN+rVV10 relaxation of a free sheet in VASP, on 6×6 k-points (6 atoms): 1,271 s on 16 vCPUs (Intel Xeon).", "r²SCAN and HSE06 bands of a free sheet in VASP, on 8×8 k-points (6 atoms): 266 s on 16 vCPUs (AMD EPYC).", "r²SCAN bands of a free sheet with spin–orbit coupling in VASP, on 16×16 k-points (6 atoms): 505 s on 16 vCPUs (AMD EPYC).", "r²SCAN+rVV10 search for the stack's spacing in VASP, on 2×2 k-points (126 atoms): 1,887 s on 60 vCPUs (Intel Xeon).", "r²SCAN+rVV10 relaxation of the stack in VASP, on 2×2 k-points, 3 runs (126 atoms): 2,795 to 3,511 s each on 60 vCPUs (AMD EPYC, Intel Xeon).", "r²SCAN+rVV10 energy and dipole of the stack in VASP, on 2×2 k-points (126 atoms): 1,867 s on 60 vCPUs (AMD EPYC).", "r²SCAN+rVV10 energy and dipole of the stack's lower sheet in VASP, on 2×2 k-points (90 atoms): 1,079 s on 60 vCPUs (Intel Xeon).", "r²SCAN+rVV10 energy and dipole of the stack's upper sheet in VASP, on 2×2 k-points (36 atoms): 691 s on 60 vCPUs (Intel Xeon)."]}